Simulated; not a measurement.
{"formula": "C13H22O5", "space_group": "P-1", "property": "spin–orbit splittings at the band edges", "method": {"name": "r²SCAN with spin–orbit coupling", "program": "dft", "known_error": "In our tests on 11 semiconductors with no atom heavier than tellurium, r²SCAN's split-off energies were typically 5% under the measured ones (in Carrier and Wei, arXiv:cond-mat/0403409), while its gaps are usually too narrow, and its spin splittings have had only one test against measurement (Sakano et al., arXiv:1205.3005)."}, "notes": ["The bands, and so the gap, were made self-consistent with spin–orbit coupling, with no atom moved.", "The crystal has an inversion, which with time reversal keeps every level twofold, so no band's spins are split.", "Coordinates of k are in the reciprocal axes of the conventional cell.", "The remaining notes are on the crystal's structure and ground state.", "In a crystal of molecules, the gap in r²SCAN+rVV10 was typically 35 to 45% narrower than by G₀W₀ in our tests."], "structure": {"cell": {"a": 9.103, "b": 9.433, "c": 9.41, "alpha": 95.12, "beta": 116.69, "gamma": 114.44}, "sites": [["C", "2i", 0.0099, 0.1717, 0.0776], ["C", "2i", 0.0177, 0.336, 0.0864], ["C", "2i", 0.1641, 0.9264, 0.4641], ["C", "2i", 0.206, 0.4731, 0.2421], ["C", "2i", 0.2232, 0.2599, 0.3756], ["C", "2i", 0.2353, 0.4261, 0.3998], ["C", "2i", 0.2356, 0.8118, 0.5304], ["C", "2i", 0.3199, 0.1086, 0.5586], ["C", "2i", 0.2885, 0.4805, 0.8226], ["C", "2i", 0.3297, 0.8593, 0.7226], ["C", "2i", 0.3914, 0.7402, 0.7853], ["C", "2i", 0.4182, 0.1507, 0.749], ["C", "2i", 0.4956, 0.0375, 0.8064], ["H", "2i", -0.0025, 0.6406, 0.0297], ["H", "2i", 0.0469, 0.9063, 0.4825], ["H", "2i", 0.0512, 0.9557, 0.2458], ["H", "2i", 0.1021, 0.6704, 0.9076], ["H", "2i", 0.1211, 0.1741, 0.0585], ["H", "2i", 0.1288, 0.9317, 0.0231], ["H", "2i", 0.1242, 0.4158, 0.4231], ["H", "2i", 0.1156, 0.6842, 0.4659], ["H", "2i", 0.2101, 0.5912, 0.256], ["H", "2i", 0.1551, 0.3772, 0.7948], ["H", "2i", 0.2218, 0.8489, 0.7508], ["H", "2i", 0.3242, 0.4892, 0.2271], ["H", "2i", 0.3153, 0.1381, 0.7847], ["H", "2i", 0.332, 0.2621, 0.3515], ["H", "2i", 0.34, 0.8201, 0.4983], ["H", "2i", 0.374, 0.5182, 0.5124], ["H", "2i", 0.3461, 0.4392, 0.7595], ["H", "2i", 0.4247, 0.1353, 0.5214], ["H", "2i", 0.3923, 0.5364, 0.9583], ["H", "2i", 0.4011, 0.9504, 0.2286], ["H", "2i", 0.4277, 0.9279, 0.0561], ["H", "2i", 0.5331, 0.28, 0.8097], ["O", "2i", 0.039, 0.1365, 0.2314], ["O", "2i", 0.0967, 0.8819, 0.2891], ["O", "2i", 0.2436, 0.2159, 0.5173], ["O", "2i", 0.243, 0.6, 0.7593], ["O", "2i", 0.4471, 0.235, 0.1484]], "relaxed_in": "r²SCAN+rVV10", "starting_structure": "a measured one from the Crystallography Open Database"}, "values": {"r²SCAN_gap_without_the_coupling_eV": 5.12, "r²SCAN_gap_with_the_coupling_eV": 5.12, "valence_top_at": "zone-boundary point k = (0, 0, 0.5)", "conduction_bottom_at": "zone-boundary point k = (0.5, 0, −0.5)", "valence_spin_splitting_meV": 0, "valence_spin_splitting_coefficient_α_eV_Å": 0, "conduction_spin_splitting_meV": 0, "conduction_spin_splitting_coefficient_α_eV_Å": 0}, "ground_state": {"method": "r²SCAN+rVV10", "program": "dft", "energy_above_hull_meV_per_atom": 144, "magnetic_order": "none"}, "notes_on_the_results": {"notes": ["Without the coupling, neither edge is a threefold level that lies clear of the other bands, so no split-off energy is given.", "The remaining notes are on the crystal's structure and ground state.", "Its volume ends 10% smaller than in the measured structure from which it began. The calculation leaves out thermal and zero-point expansion."]}, "run_times": {"this_property": ["r²SCAN single point, 2 runs (80 atoms): 20 s (3×3×3 k-mesh) and 32 s (4×4×4 k-mesh) on 16 vCPUs (Intel Xeon).", "r²SCAN single point with band energies, 2 runs (80 atoms, 3×3×3 k-mesh): 29 s (bands at 67 k-points) and 35 s (bands at 96 k-points) on 16 vCPUs (Intel Xeon).", "r²SCAN+SOC single point with band energies (80 atoms, 3×3×3 k-mesh, with a search for the band edges over many further k-points): 52 s on 16 vCPUs (Intel Xeon).", "Together these used 45 vCPU-minutes."]}}